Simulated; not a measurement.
{"formula": "Sr3Fe2GaO9", "space_group": "P-3m1", "property": "Bader charges", "method": {"name": "r²SCAN+U (U = 2.5 eV on Fe), with Bader's analysis of the density", "program": "our DFT code", "known_error": "In our tests on over 100 crystals, our DFT code's and VASP's mean charges of an element differed by 0.01 e in the median, and by about 0.3 e at most, in perchlorates, where our DFT code's match a calculation with all the electrons."}, "notes": ["Sites are numbered by element in the order of the structure's list, and are given only where an element's atoms differ by 0.05 e or more.", "A Bader charge is not an oxidation state: in a salt it's usually smaller, and in an alloy it also counts how the atoms share the space.", "Our own script averages the atoms' charges, and gives any maximum of the density on a bond between two like atoms of a non-metal or metalloid to those atoms.", "Electrons between the atoms, as in an electride, count as an atom's unless the density has a maximum there.", "The remaining notes are on the crystal's structure and ground state.", "r²SCAN+U can choose the wrong magnetic order, or give one to a crystal that really has none."], "caution": "The crystal's structure or ground state is in some doubt; see the notes after the results.", "values": {"mean_charges_e": {"Sr": 1.63, "Fe": 1.98, "Ga": 2.02, "O": -1.21}, "charges_of_unlike_sites_e": {"O1": -1.17, "O2": -1.23}, "mean_basin_volumes_Å3": {"Sr": 15.0, "Fe": 6.5, "Ga": 6.6, "O": 11.8}}, "structure": {"cell": {"a": 5.437, "c": 6.669}, "sites": [["Sr", "1a", 0, 0, 0], ["Sr", "2d", "1/3", "2/3", 0.3322], ["Fe", "2d", "1/3", "2/3", 0.8307], ["Ga", "1b", 0, 0, 0.5], ["O", "3e", 0.5, 0, 0], ["O", "6i", 0.1689, 0.8311, 0.6712]], "relaxed_in": "r²SCAN+U (U = 2.5 eV on Fe)", "starting_structure": "a calculated one from the Alexandria database"}, "ground_state": {"method": "r²SCAN+U", "program": "our DFT code", "energy_above_hull_meV_per_atom": 40, "magnetic_order": "ferromagnetic"}, "notes_on_the_results": {"notes": ["The remaining notes are on the crystal's structure and ground state.", "The crystal comes out as a metal with its U, which suits insulators: a U favours moments, and an order of charges or orbitals that would open a gap can be missed."]}, "run_times": {"this_property": ["Our DFT code, r²SCAN+U single point with Bader charges (15 atoms, 486 k-points, spin-polarised): 25 s on 16 vCPUs (AMD EPYC)."]}}